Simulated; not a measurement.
{"formula": "BaSrCu2O4", "space_group": "Amm2", "property": "band gap", "method": {"name": "HSE06, without phonons or spin–orbit coupling", "program": "dft", "known_error": "In our tests on nine magnetic oxides of copper, HSE06's gap was always wider than the measured one, by 1.4 eV on average."}, "notes": ["Whether the gap is direct is judged in the zone of the magnetic cell, which is twice as large as the crystal's primitive cell and folds its bands.", "Excitations within a partly filled d shell can absorb light far below this gap.", "The remaining notes are on the crystal's structure and ground state.", "r²SCAN can choose the wrong magnetic order, or give one to a crystal that really has none."], "structure": {"cell": {"a": 3.974, "b": 3.785, "c": 16.406}, "sites": [["Ba", "2a", 0, 0, 0], ["Sr", "2b", 0.5, 0, 0.3319], ["Cu", "2a", 0, 0, 0.7288], ["Cu", "2b", 0.5, 0, 0.6064], ["O", "2a", 0, 0, 0.6151], ["O", "2a", 0, 0, 0.8427], ["O", "2b", 0.5, 0, 0.4887], ["O", "2b", 0.5, 0, 0.7226]], "relaxed_in": "r²SCAN", "starting_structure": "a calculated one from the Open Quantum Materials Database"}, "values": {"band_gap_eV": 3.11, "gap_type": "indirect", "least_direct_gap_eV": 3.25, "sizes_of_the_largest_moments_within_atomic_spheres_μB": {"Cu": 0.66}}, "ground_state": {"method": "r²SCAN", "program": "dft", "energy_above_hull_meV_per_atom": 21, "band_gap_eV": 0.98, "magnetic_order": "antiferromagnetic"}, "run_times": {"this_property": ["HSE06 single point with band energies (16 atoms, 36 k-points, bands at 8 k-points, spin-polarised): 1.9 min on 16 vCPUs (AMD EPYC)."]}}